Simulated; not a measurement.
{"formula": "SrF2", "space_group": "Fm-3m", "property": "pair of antisites", "of": {"defect": "F and Sr on each other's sites", "charge": 0}, "method": {"name": "r²SCAN supercell, relaxed in a fixed cell", "program": "dft", "known_error": "It wasn't checked against measurement; in our tests larger cells changed it by up to 0.52 eV, and may change it by more where the two atoms aren't neighbours or leave their sites."}, "notes": ["DFT relaxed at least one pair, and any others may have been relaxed only by a learned potential (PET-OMat).", "Only the neutral defect was calculated, though in a crystal with a gap a charged one may cost less.", "The remaining notes are on the crystal's structure and ground state.", "The gap of a halide in r²SCAN is typically 25 to 35% too narrow, by our tests."], "structure": {"cell": {"a": 5.791}, "sites": [["Sr", "4a", 0, 0, 0], ["F", "8c", 0.25, 0.25, 0.25]], "relaxed_in": "r²SCAN", "starting_structure": "a measured one from the Crystallography Open Database"}, "values": {"energy_to_exchange_two_nearby_atoms_eV": null}, "ground_state": {"method": "r²SCAN", "program": "dft", "energy_above_hull_meV_per_atom": 0, "magnetic_order": "none"}, "notes_on_the_results": {"notes": ["Its energy isn't settled. No pair that was calculated stays exchanged: on relaxing, an atom goes back to its own site, or to another site of its element, or a like atom takes the site that it left."]}, "run_times": {"this_property": ["The learned potential PET-OMat, relaxations of a supercell with an antisite pair, 2 runs (60 atoms, 1 defect position): 24 to 74 s each on 16 vCPUs (Intel Xeon).", "r²SCAN relaxation in a fixed cell, 2 runs (60 atoms, 2×2×2 k-mesh): 83 s (20 steps) and 2.6 min (33 steps) on 16 vCPUs (AMD EPYC).", "r²SCAN single point, 4 runs (60 atoms, 2×2×2 k-mesh, spin-polarised): 29 to 35 s each on 16 vCPUs (AMD EPYC), summing to 2.1 min.", "r²SCAN single point, 2 runs (3 atoms): 4 s (160 k-points) and 5 s (540 k-points) on 4 vCPUs (AMD EPYC).", "Together these used 2.1 vCPU-hours.", "Its runs, timed or not, include those on the perfect crystal."]}}